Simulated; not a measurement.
{"formula": "Zr4Zn2In", "space_group": "Cc", "property": "orbital make-up of the electronic states", "method": {"name": "r²SCAN, with Löwdin's projections of the states", "program": "our DFT code", "known_error": "In our tests on 61 crystals, our DFT code and VASP agreed within 0.05 eV on a centre and 1 point on a share nine times in ten, but another choice of orbitals often changes a share by 10 to 60% of itself, and typically moves a centre by 0.1 eV, or by 0.3 for an early metal's d and 0.7 for a metal's p."}, "notes": ["Our DFT code projects the states on free atoms' orbitals, made orthogonal by Löwdin's method, and our own script averages over energy, so counts and shares are approximate.", "A shell's centre is the mean energy of the middle 80% of its filled states, over all its element's atoms, and its marks are the means around their 10% and 90% points. Its count includes its share of the bonds, so a formally empty shell has one too.", "In our tests against measurement (in arXiv:1505.05245 and arXiv:2007.11150), r²SCAN put the d states of Zn and Cd 1.6 to 3.2 eV too high.", "Energies are from the Fermi level, and states are counted down to −17 eV. A shell may have gaps between its marks, so its centre is a mean and needn't be a level. Weight in a distant band can pull a mark far out, and the centre too.", "Densities of states are of both spins, and are converged to about 5%, except beside narrow peaks and in dips. Those at the Fermi level are averaged over about 0.1 eV, so beside a steep edge they take in its tail.", "The rest of the states lies in shells that aren't named, such as most elements' outer s, or in no orbital, as between the atoms. Most metals' empty p shells aren't projected on, so their neighbours' counts and shares take in part of that weight.", "These states are calculated without spin–orbit coupling, which would split In 5p."], "values": {"filled_shells": {"Zr 4d": {"electrons_per_atom": 3.3, "centre_eV": -1.42, "lower_mark_eV": -4.3, "upper_mark_eV": -0.3}, "Zn 3d": {"electrons_per_atom": 9.9, "centre_eV": -7.22, "lower_mark_eV": -7.3, "upper_mark_eV": -7.1}, "In 5s": {"electrons_per_atom": 1.2, "centre_eV": -5.83, "lower_mark_eV": -7.4, "upper_mark_eV": -3.1}, "In 5p": {"electrons_per_atom": 2.6, "centre_eV": -2.03, "lower_mark_eV": -4.7, "upper_mark_eV": -0.6}}, "states_at_the_fermi_level_per_eV_per_atom": 0.61, "mean_states_per_eV_per_atom_in_ranges_from_the_fermi_level": {"−1.5 to 0 eV": 1.02, "−0.3 to 0 eV": 0.66, "0 to 0.3 eV": 0.71, "0 to 1.5 eV": 0.7}, "shares_at_the_fermi_level_percent": {"Zr 4d": 80, "In 5p": 5, "Zn 3d": 1, "In 5s": 1, "the rest": 13}, "states_at_the_fermi_level_per_eV_per_atom_of_its_element": {"Zr 4d": 0.85, "Zn 3d": 0.017, "In 5s": 0.026, "In 5p": 0.23}}, "structure": {"cell": {"a": 8.078, "b": 13.121, "c": 6.017, "beta": 115.38}, "sites": [["Zr", "4a", 0, 0.0333, 0], ["Zr", "4a", 0.101, 0.3936, 0.4605], ["Zr", "4a", 0.1712, 0.1799, 0.7597], ["Zr", "4a", 0.3404, 0.1932, 0.3492], ["Zn", "4a", 0.3415, 0.0016, 0.5541], ["Zn", "4a", 0.4498, 0.3093, 0.7693], ["In", "4a", 0.2277, 0.3841, 0.0239]], "relaxed_in": "r²SCAN", "starting_structure": "a calculated one from the Alexandria database"}, "ground_state": {"method": "r²SCAN", "program": "our DFT code", "energy_above_hull_meV_per_atom": 80, "magnetic_order": "none"}, "notes_on_the_results": {"notes": ["Within 1.5 eV of the Fermi level the density of states, per eV and atom and averaged over about 0.1 eV, is highest (1.32) at −0.65 eV. It stays above half of that from −1.88 to −0.23 eV, which reaches beyond those 1.5 eV. Within 1.5 eV of the Fermi level it is lowest (0.47) at +0.40 eV."]}, "run_times": {"this_property": ["Our DFT code, r²SCAN single point with density of states (14 atoms, 252 k-points, 1,452-point k-mesh for the density of states): 2.5 min on 16 vCPUs (AMD EPYC)."]}}